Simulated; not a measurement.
{"formula": "C14H14ClNO5", "space_group": "P2_1", "property": "electric field gradients and quadrupole couplings", "method": {"name": "r²SCAN+rVV10", "program": "dft", "known_error": "In our tests on 74 crystals, 83 quadrupole couplings of various elements lay typically 10% from the measured ones, and within 25% four times in five, though small ones can be far off."}, "notes": ["The gradients are for atoms at rest. Vzz is the tensor's principal value of largest size. A coupling is the size of eQVzz/h, for the isotope's tabulated quadrupole moment Q (Stone, IAEA, INDC(NDS)-0833, 2021). A site's number counts its element's sites in the structure's order.", "Our tests had no ²H, and no ¹⁴N in a molecule. Where water or a CH₃, NH₃ or NH₄ group turns, a measured coupling is an average, and can be far smaller.", "The remaining notes are on the crystal's structure and ground state.", "In a crystal of molecules, the gap in r²SCAN+rVV10 was typically 35 to 45% narrower than by G₀W₀ in our tests."], "caution": "Some of these results are doubtful; see the notes after them.", "structure": {"cell": {"a": 9.899, "b": 6.946, "c": 10.802, "beta": 115.74}, "sites": [["C", "2a", 0.0275, 0, 0.2162], ["C", "2a", 0.0204, 0.5779, 0.5908], ["C", "2a", 0.0456, 0.4901, 0.0588], ["C", "2a", 0.104, 0.976, 0.0353], ["C", "2a", 0.1231, 0.5067, 0.8769], ["C", "2a", 0.1407, 0.9827, 0.1745], ["C", "2a", 0.159, 0.5046, 0.0167], ["C", "2a", 0.1717, 0.6516, 0.6919], ["C", "2a", 0.2376, 0.5241, 0.821], ["C", "2a", 0.2797, 0.6731, 0.6266], ["C", "2a", 0.2785, 0.3286, 0.7799], ["C", "2a", 0.3262, 0.4782, 0.594], ["C", "2a", 0.3959, 0.3446, 0.7191], ["C", "2a", 0.4288, 0.1506, 0.6736], ["H", "2a", 0.1489, 0.7937, 0.7231], ["H", "2a", 0.1912, 0.9592, 0.0014], ["H", "2a", 0.1798, 0.2544, 0.7043], ["H", "2a", 0.2282, 0.76, 0.5336], ["H", "2a", 0.2569, 0.974, 0.2495], ["H", "2a", 0.229, 0.4052, 0.5152], ["H", "2a", 0.2748, 0.517, 0.0915], ["H", "2a", 0.3384, 0.5935, 0.8975], ["H", "2a", 0.3263, 0.0841, 0.5985], ["H", "2a", 0.3779, 0.752, 0.6989], ["H", "2a", 0.4088, 0.4951, 0.5527], ["H", "2a", 0.4819, 0.0532, 0.7606], ["H", "2a", 0.4744, 0.035, 0.1415], ["H", "2a", 0.5063, 0.1731, 0.6275], ["O", "2a", 0.0266, 0.081, 0.5327], ["O", "2a", 0.0719, 0.0064, 0.3569], ["O", "2a", 0.3156, 0.0218, 0.8743], ["O", "2a", 0.4144, 0.2591, 0.0144], ["O", "2a", 0.465, 0.9131, 0.1811], ["N", "2a", 0.3392, 0.1934, 0.8988], ["Cl", "2a", 0.0909, 0.495, 0.2335]], "relaxed_in": "r²SCAN+rVV10", "starting_structure": "a measured one from the Crystallography Open Database"}, "values": {"sites": {"C1": {"Vzz_1e21_V_per_m2": -3.69, "asymmetry": 0.76}, "C2": {"Vzz_1e21_V_per_m2": -4.04, "asymmetry": 0.73}, "C3": {"Vzz_1e21_V_per_m2": -3.35, "asymmetry": 0.85}, "C4": {"Vzz_1e21_V_per_m2": 2.74, "asymmetry": 0.24}, "C5": {"Vzz_1e21_V_per_m2": 1.76, "asymmetry": 0.45}, "C6": {"Vzz_1e21_V_per_m2": 2.49, "asymmetry": 0.17}, "C7": {"Vzz_1e21_V_per_m2": 2.38, "asymmetry": 0.1}, "C8": {"Vzz_1e21_V_per_m2": -1.09, "asymmetry": 0.95}, "C9": {"Vzz_1e21_V_per_m2": -0.98, "asymmetry": 0.76}, "C10": {"Vzz_1e21_V_per_m2": 0.95, "asymmetry": 0.88}, "C11": {"Vzz_1e21_V_per_m2": 3.86, "asymmetry": 0.33}, "C12": {"Vzz_1e21_V_per_m2": 0.63, "asymmetry": 0.94}, "C13": {"Vzz_1e21_V_per_m2": 2.95, "asymmetry": 0.69}, "C14": {"Vzz_1e21_V_per_m2": 0.84, "asymmetry": 0.28}, "H1": {"Vzz_1e21_V_per_m2": 2.57, "asymmetry": 0.01, "isotope": "2H", "quadrupole_coupling_size_MHz": 0.177, "highest_NQR_line_MHz": 0.133}, "H2": {"Vzz_1e21_V_per_m2": 2.84, "asymmetry": 0.05, "isotope": "2H", "quadrupole_coupling_size_MHz": 0.196, "highest_NQR_line_MHz": 0.15}, "H3": {"Vzz_1e21_V_per_m2": 2.48, "asymmetry": 0.07, "isotope": "2H", "quadrupole_coupling_size_MHz": 0.172, "highest_NQR_line_MHz": 0.132}, "H4": {"Vzz_1e21_V_per_m2": 2.73, "asymmetry": 0.03, "isotope": "2H", "quadrupole_coupling_size_MHz": 0.189, "highest_NQR_line_MHz": 0.143}, "H5": {"Vzz_1e21_V_per_m2": 2.89, "asymmetry": 0.05, "isotope": "2H", "quadrupole_coupling_size_MHz": 0.199, "highest_NQR_line_MHz": 0.152}, "H6": {"Vzz_1e21_V_per_m2": 2.71, "asymmetry": 0.02, "isotope": "2H", "quadrupole_coupling_size_MHz": 0.187, "highest_NQR_line_MHz": 0.141}, "H7": {"Vzz_1e21_V_per_m2": 2.91, "asymmetry": 0.08, "isotope": "2H", "quadrupole_coupling_size_MHz": 0.201, "highest_NQR_line_MHz": 0.155}, "H8": {"Vzz_1e21_V_per_m2": 2.64, "asymmetry": 0.04, "isotope": "2H", "quadrupole_coupling_size_MHz": 0.182, "highest_NQR_line_MHz": 0.138}, "H9": {"Vzz_1e21_V_per_m2": 2.77, "asymmetry": 0.04, "isotope": "2H", "quadrupole_coupling_size_MHz": 0.192, "highest_NQR_line_MHz": 0.146}, "H10": {"Vzz_1e21_V_per_m2": 2.74, "asymmetry": 0.01, "isotope": "2H", "quadrupole_coupling_size_MHz": 0.189, "highest_NQR_line_MHz": 0.143}, "H11": {"Vzz_1e21_V_per_m2": 2.76, "asymmetry": 0.04, "isotope": "2H", "quadrupole_coupling_size_MHz": 0.19, "highest_NQR_line_MHz": 0.145}, "H12": {"Vzz_1e21_V_per_m2": 2.81, "asymmetry": 0.04, "isotope": "2H", "quadrupole_coupling_size_MHz": 0.194, "highest_NQR_line_MHz": 0.148}, "H13": {"Vzz_1e21_V_per_m2": 3.88, "asymmetry": 0.14, "isotope": "2H", "quadrupole_coupling_size_MHz": 0.268, "highest_NQR_line_MHz": 0.211}, "H14": {"Vzz_1e21_V_per_m2": 2.8, "asymmetry": 0.04, "isotope": "2H", "quadrupole_coupling_size_MHz": 0.194, "highest_NQR_line_MHz": 0.147}, "O1": {"Vzz_1e21_V_per_m2": -15.3, "asymmetry": 0.08, "isotope": "17O", "quadrupole_coupling_size_MHz": 9.45, "highest_NQR_line_MHz": 2.83}, "O2": {"Vzz_1e21_V_per_m2": 15.3, "asymmetry": 0.29, "isotope": "17O", "quadrupole_coupling_size_MHz": 9.5, "highest_NQR_line_MHz": 2.8}, "O3": {"Vzz_1e21_V_per_m2": -22.8, "asymmetry": 0.55, "isotope": "17O", "quadrupole_coupling_size_MHz": 14.1, "highest_NQR_line_MHz": 4.03}, "O4": {"Vzz_1e21_V_per_m2": -21.2, "asymmetry": 0.68, "isotope": "17O", "quadrupole_coupling_size_MHz": 13.2, "highest_NQR_line_MHz": 3.67}, "O5": {"Vzz_1e21_V_per_m2": -16.5, "asymmetry": 0.96, "isotope": "17O", "quadrupole_coupling_size_MHz": 10.2, "highest_NQR_line_MHz": 2.72}, "N": {"Vzz_1e21_V_per_m2": -3.21, "asymmetry": 0.09, "isotope": "14N", "quadrupole_coupling_size_MHz": 1.58, "highest_NQR_line_MHz": 1.23}, "Cl": {"Vzz_1e21_V_per_m2": 35.0, "asymmetry": 0.08, "Vzz_axis": "towards a neighbouring C", "isotope": "35Cl", "quadrupole_coupling_size_MHz": 69.2, "highest_NQR_line_MHz": 34.6}}}, "ground_state": {"method": "r²SCAN+rVV10", "program": "dft", "energy_above_hull_meV_per_atom": 318, "magnetic_order": "none"}, "notes_on_the_results": {"notes": ["Among the atoms of Cl, Vzz lies along 2 different directions.", "By Löwdin's projections, Cl's p orbital along the axis of Vzz holds 1.27 electrons, and the two across it 1.94 each on average. These counts move charge from anions to cations, so they compare only between sites with like neighbours, and to about 0.03 electron. In our tests such counts followed large changes of a gradient, but not always those of about 10%.", "Where the asymmetry is near 1, Vzz's sign and axis say little."]}, "run_times": {"this_property": ["r²SCAN+rVV10 single point with electric field gradients (70 atoms, 60 k-points): 36 s on 16 vCPUs (AMD EPYC).", "r²SCAN+rVV10 single point (70 atoms, 60 k-points): 66 s on 16 vCPUs (AMD EPYC).", "Together these used 27 vCPU-minutes."]}}